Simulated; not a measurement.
{"material": "amorphous As₅₀Sb₁₀Sn₁₀Te₃₀", "nominal_atomic_percent": {"As": 50.0, "Sb": 10.0, "Sn": 10.0, "Te": 30.0}, "how_its_cells_were_made": "A learned potential (a NEP) cooled 6 melts of about 100 atoms (starting temperature 1200 K) at 0.7 K/ps, under 0.3 GPa, and another, PET-MAD, annealed them. VASP, in r²SCAN+rVV10 without spin, then relaxed each glass's atoms and volume at 0 K. The melts were cooled under a load, which was chosen to bring six trial glasses near their measured densities. So fast a quench leaves more disorder than a real glass has, and the composition may really crystallise or unmix.", "cell": "Number 5 of 6. One cell's values scatter about the glass's.", "atoms_in_the_cell": {"As": 50, "Sb": 10, "Sn": 10, "Te": 30}, "structure": {"method": "A learned potential's quench, last relaxed in r²SCAN+rVV10 by our DFT code.", "cubic_cell_side_angstrom": 14.417, "positions_angstrom": {"As": [[10.43, 10.66, 12.77], [5.83, 0.51, 11.72], [2.66, 10.45, 5.54], [5.73, 3.58, 10.94], [4.62, 10.73, 4.01], [0.36, 13.09, 9.81], [2.57, 10.35, 13.03], [1.04, 11.13, 3.69], [7.17, 13.81, 9.88], [4.24, 3.53, 5.59], [14.28, 8.34, 12.69], [11.77, 9.27, 4.95], [3.82, 6.76, 12.28], [14.35, 5.11, 10.46], [3.09, 9.39, 0.82], [8.79, 1.17, 13.96], [5.37, 12.74, 5.15], [2.49, 4.52, 6.98], [10.94, 2.51, 2.29], [12.53, 12.38, 2.37], [8.83, 12.49, 6.93], [9.5, 4.33, 1.35], [4.5, 12.07, 9.44], [13.71, 11.28, 11.16], [9.59, 11.97, 0.35], [3.67, 13.61, 11.49], [2.39, 12.59, 6.74], [0.8, 11.33, 8.13], [10.73, 12.99, 9.82], [6.97, 13.88, 13.69], [9.3, 0.57, 10.44], [0.95, 13.38, 4.83], [5.54, 10.76, 11.35], [2.65, 10.36, 9.48], [11.81, 12.59, 12.0], [9.68, 0.46, 1.77], [12.08, 9.58, 14.34], [4.41, 12.01, 13.2], [3.05, 11.56, 2.23], [5.87, 5.12, 9.0], [11.44, 13.68, 0.56], [10.93, 10.55, 1.91], [9.87, 8.43, 6.46], [10.04, 2.85, 4.61], [9.3, 11.78, 4.65], [10.45, 6.52, 3.99], [7.58, 3.12, 0.41], [8.75, 4.78, 3.71], [7.77, 11.84, 11.32], [3.4, 3.94, 10.18]], "Sb": [[1.67, 4.06, 12.26], [7.32, 13.05, 3.36], [3.05, 1.53, 9.12], [1.35, 7.24, 0.23], [10.33, 10.58, 8.11], [1.75, 2.42, 2.48], [11.31, 13.51, 4.45], [12.62, 6.14, 12.35], [4.8, 7.28, 3.72], [1.25, 6.04, 4.99]], "Sn": [[6.45, 11.16, 7.25], [11.64, 5.47, 6.24], [8.87, 6.88, 11.52], [5.5, 8.6, 13.91], [8.57, 8.71, 2.69], [12.58, 2.09, 14.04], [1.98, 0.08, 13.68], [12.32, 5.99, 2.09], [10.74, 4.26, 9.33], [5.15, 14.32, 1.34]], "Te": [[2.97, 5.36, 2.8], [14.34, 0.54, 1.5], [9.66, 1.76, 8.16], [10.52, 7.48, 0.15], [13.13, 7.93, 6.77], [3.73, 2.38, 0.33], [7.84, 1.46, 4.94], [8.4, 5.97, 8.7], [8.1, 9.73, 9.69], [13.66, 4.15, 4.47], [6.26, 2.47, 2.67], [12.68, 14.41, 8.8], [6.74, 10.82, 1.55], [7.4, 8.89, 5.57], [1.03, 2.36, 7.32], [12.69, 11.57, 6.01], [3.42, 8.65, 7.6], [3.05, 0.37, 4.03], [5.33, 1.93, 7.45], [5.67, 5.76, 5.92], [14.16, 8.13, 2.4], [1.0, 7.5, 10.45], [5.7, 5.12, 13.07], [0.42, 11.81, 13.53], [0.25, 1.61, 11.85], [5.09, 7.45, 10.01], [10.1, 4.11, 12.18], [11.37, 7.79, 10.41], [6.56, 6.67, 1.59], [14.13, 4.48, 0.41]]}}, "density": {"method": "The volume that VASP's r²SCAN+rVV10 gave after the learned potential's quench.", "known_error": "It was about 4% under the measured density in 32 chalcogenide glasses and films.", "g_per_cm3": 5.53}, "thermal_conductivity": {"method": "Calculated by the harmonic theory of Allen and Feldman, in r²SCAN+rVV10 without spin, by our plane-wave PAW DFT code. That relaxed the cell's atoms again at its volume, to 0.003 eV/Å, and found its force constants by perturbation theory, at 300 eV and Γ. They were interpolated to 4×4×4 wavevectors. The long-ranged forces of the Born charges are left out in this cell, where the filled and empty levels at that k-point, which may be a defect's, lie within 0.5 eV, and the levels there are smeared by 0.05 eV. A mode's diffusivity sums its couplings to the others by the heat flux, and we gave that sum's delta function a Gaussian's standard deviation of 0.34 meV, which is four spacings of the lower half of the modes. The modes have Bose–Einstein statistics, and the structure is frozen at every temperature. Anharmonicity, the long free paths of sound waves, any electrons' heat and a film's interfaces are left out.", "known_error": "It usually reads low, and it failed its check on changes. For about 35 chalcogenide glasses and films at room temperature, it gave a median of about 0.75 of the measured value, and 0.6 to 1.15 for eight in ten. Most bulk selenides read about 0.7, as did Ge₂Sb₂Te₅, the best-measured film, while one laboratory's films and two Te-rich glasses mostly read high. It followed the changes among bulk Ge–Ga–Se glasses, but among like tellurides it did worse than assuming none. Other temperatures are unchecked, and many such glasses soften or crystallise below 600 K.", "at_300_k_w_per_m_k": 0.159, "along_x_y_and_z_at_300_k_w_per_m_k": [0.162, 0.148, 0.165], "by_temperature_w_per_m_k": {"100 K": 0.148, "150 K": 0.154, "200 K": 0.157, "250 K": 0.158, "300 K": 0.159, "400 K": 0.159, "500 K": 0.16, "600 K": 0.16}}, "run_times": ["r²SCAN+rVV10 relaxation, perturbation theory and Allen–Feldman sums in our DFT code (100 atoms): 1,008 s on 16 vCPUs (AMD EPYC)."]}